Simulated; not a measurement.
{"formula": "Ca4Pt2Au", "space_group": "R-3m", "property": "Bader charges", "method": {"name": "r²SCAN, with Bader's analysis of the density", "program": "our DFT code", "known_error": "In our tests on over 100 crystals, our DFT code's and VASP's mean charges of an element differed by 0.01 e in the median, and by about 0.3 e at most, in perchlorates, where our DFT code's match a calculation with all the electrons."}, "notes": ["A Bader charge is not an oxidation state: in a salt it's usually smaller, and in an alloy it also counts how the atoms share the space.", "Our own script averages the atoms' charges, and gives any maximum of the density on a bond between two like atoms of a non-metal or metalloid to those atoms.", "Electrons between the atoms, as in an electride, count as an atom's unless the density has a maximum there.", "The values leave out spin–orbit coupling."], "structure": {"cell": {"a": 4.956, "c": 24.249}, "sites": [["Ca", "6c", 0, 0, 0.1267], ["Ca", "6c", 0, 0, 0.3774], ["Pt", "6c", 0, 0, 0.2506], ["Au", "3a", 0, 0, 0]], "relaxed_in": "r²SCAN", "starting_structure": "a calculated one from the Alexandria database"}, "values": {"mean_charges_e": {"Ca": 1.34, "Pt": -2.06, "Au": -1.23}, "mean_basin_volumes_Å3": {"Ca": 14.7, "Pt": 41.6, "Au": 29.8}}, "ground_state": {"method": "r²SCAN", "program": "our DFT code", "energy_above_hull_meV_per_atom": 40, "magnetic_order": "none"}, "run_times": {"this_property": ["Our DFT code, r²SCAN single point with Bader charges (7 atoms, 500 k-points): 15 s on 4 vCPUs (AMD EPYC)."]}}